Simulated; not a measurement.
{"formula": "TiTaCAs", "space_group": "P-6m2", "property": "plasma frequency and Fermi velocity", "method": {"name": "r²SCAN", "program": "The DFT code and BoltzTraP2 26.3.1", "known_error": "In our tests on 28 metals, its plasma frequencies missed the measured ones by 13% in the median and were mostly too high, most of all in the magnets Fe and FeSn, at 1.7 and 2.6 times the measured."}, "notes": ["BoltzTraP2 interpolated the bands from 400 irreducible k-points. The sums over the Fermi surface are at 300 K, without spin–orbit coupling. The plasma frequency is Drude's, unscreened. All electrons are taken to have one mean free path λ, which isn't calculated. Correlations that make electrons heavier are left out."], "values": {"plasma_frequency_eV": 2.41, "rms_fermi_velocity_1e5_m_per_s": 3.84, "resistivity_times_mean_free_path_1e-16_ohm_m2": 38.2, "lowest_plasma_frequency_eV": 2.26, "highest_plasma_frequency_eV": 2.49, "resistivity_times_mean_free_path_along_best_axis_1e-16_ohm_m2": 35.5, "resistivity_times_mean_free_path_along_worst_axis_1e-16_ohm_m2": 44.8}, "structure": {"cell": {"a": 3.268, "c": 11.822}, "sites": [["Ti", "2g", 0, 0, 0.3487], ["Ta", "2h", "1/3", "2/3", 0.1565], ["C", "2i", "2/3", "1/3", 0.2551], ["As", "1a", 0, 0, 0], ["As", "1d", "1/3", "2/3", 0.5]], "relaxed_in": "r²SCAN", "starting_structure": "a calculated one from the Open Quantum Materials Database"}, "ground_state": {"method": "r²SCAN", "program": "dft", "energy_above_hull_meV_per_atom": 14, "magnetic_order": "none"}, "notes_on_the_results": {"notes": ["The plasma frequency is 2.49 eV in the ab plane and 2.26 along c, with a root mean square of 2.41. On their own k-mesh, these sums have 0.21 states per eV and atom at the Fermi level.", "The resistivity times λ is 35.5 × 10⁻¹⁶ Ω m² in the ab plane and 44.8 along c, with a harmonic mean of 38.2.", "The remaining notes are on the crystal's structure and ground state.", "The crystal lies 14 meV per atom above another structure of this formula, one from OQMD in space group P6_3mc."]}, "run_times": {"this_property": ["r²SCAN single point with band energies, 2 runs (8 atoms, 576 k-points): 16 s (bands at 72 k-points) and 25 s (bands at 176 k-points) on 4 vCPUs (AMD EPYC).", "r²SCAN single point with band energies, 3 runs (8 atoms, 576 k-points): from 13 s (bands at 400 k-points) to 16 s (bands at 320 k-points) on 16 vCPUs (AMD EPYC), summing to 42 s.", "BoltzTraP2, band interpolation and Boltzmann transport, 3 runs (8 atoms): from 7 s (8 bands, 72 irreducible k-points) to 9 s (9 bands, 400 irreducible k-points) on 4 vCPUs (AMD EPYC), summing to 24 s.", "Together these used 16 vCPU-minutes."]}}